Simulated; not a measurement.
{"formula": "TiFeCo2", "space_group": "P4/mmm", "property": "magnetic ground state among collinear orders", "method": {"name": "r²SCAN", "program": "dft", "known_error": "On metals of V to Ni other than oxides and halides in our tests, it told rightly whether a magnet has a net moment or is an antiferromagnet in 82 of 96, made strong magnets' net moments 14% too large on average, and gave moments to 13 of 22 that have no magnetic order. Its competing phases and elements may have used any of our builds. Put on one zero, their energies agreed within 0.13 meV per atom in nine of ten, but about one magnetic run in fifty ended in another state."}, "notes": ["The moments are spins alone, and a site's is that within a sphere whose radius is about 0.4 of its atom's shortest bond.", "The polarisation is averaged over about 0.1 eV.", "Moments that are too large can reverse the polarisation's sign, as they do in iron.", "r²SCAN puts the magnetic metals Cr, Fe and Co too low in energy beside many of their compounds, so one that has been made can seem unstable, most of all where that element is among its competing phases.", "In our tests r²SCAN made most magnetic metals' net moments too large, a few by over half. A weak moment can be several times too large, and even a large one may not be real."], "caution": "Some of these results are doubtful; see the notes after them.", "structure": {"cell": {"a": 2.925, "c": 5.797}, "sites": [["Ti", "1a", 0, 0, 0], ["Fe", "1b", 0, 0, 0.5], ["Co", "2h", 0.5, 0.5, 0.2627]], "relaxed_in": "r²SCAN", "starting_structure": "a calculated one from the Alexandria database"}, "values": {"magnetic_order": "ferromagnetic", "kind_of_order_is_decided_in_this_method": true, "net_moment_μB_per_formula_unit": 5.7, "magnetisation_T": 1.34, "site_moments_μB": {"Ti": -0.31, "Fe": 3.15, "Co": 1.68}, "spin_polarisation_at_fermi_level_percent": 38, "list_of_orders": [{"order": "parallel spins", "energy_meV_per_magnetic_atom": 0}, {"order": "spins opposed in none of the Co–Fe pairs at 2.48 Å, none of the Co–Co pairs at 2.75 Å and all at 3.04 Å", "energy_meV_per_magnetic_atom": 35}, {"order": "spins opposed in 1/4 of the Co–Fe pairs at 2.48 Å, none of the Co–Co pairs at 2.75 Å and none at 3.04 Å", "energy_meV_per_magnetic_atom": 213}]}, "ground_state": {"method": "r²SCAN", "program": "dft", "energy_above_hull_meV_per_atom": 13}, "notes_on_the_results": {"notes": ["By their coarse meshes of k-points, the list's energies can be several meV off.", "Another structure of this formula, one built by analogy with a form of TiMnCo₂, in space group Fm-3m, lies 6 meV per atom below the crystal.", "The opposed moments on Ti are too small to count in the order's name, and over 0.5 μB they would make it ferrimagnetic.", "This is the lowest state found from 16 collinear starts. The list's distances and energies, per Fe or Co atom, are from rougher runs with fewer k-points, on the structure relaxed from parallel spins. With the two compared states relaxed and with the full k-points, the best other state lies 32 meV per Fe or Co atom higher. The list leaves out further states, from +255 up."]}}